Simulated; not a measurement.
{"formula": "BaYSi4N7", "space_group": "P6_3mc", "property": "Pockels effect", "method": {"name": "r²SCAN perturbation theory for χ⁽²⁾, the Raman tensors, the Born charges and the vibrations at Γ, in a clamped cell at 0 K and at low optical frequency", "program": "The DFT code, with our own scripts for combining those by Veithen, Gonze and Ghosez's formula", "known_error": "In our tests on ten bulk crystals with gaps over 1.5 eV in r²SCAN, a main entry was typically 16% from the measured one and 0.6 to 1.3 times it, but three or four times off against films of AlN and GaN, and other entries were rougher."}, "notes": ["r is in Voigt's notation, with x along a and z along c. Symmetry gives the entries that aren't listed, and all change sign in the inverted crystal.", "Each largest value is over all polarisations of the light and directions of the field. The field's sense, which isn't given, is the one that makes r positive, and its parts' signs follow that.", "A field E changes the refractive index n by −n³rE/2.", "The remaining notes are on the crystal's structure and ground state.", "The gap in r²SCAN is typically 20 to 30% too narrow, by our tests."], "values": {"largest_r_pm_per_V": 1.34, "largest_n3r_pm_per_V": 14.4, "largest_n3r_over_the_permittivity_along_the_field_pm_per_V": 1.22, "of_the_largest_r": {"light_polarised": "along c", "field": "along c", "electrons_part_pm_per_V": 1.07, "ions_part_pm_per_V": 0.26, "clamped_permittivity_along_the_field": 11.8, "vibrations_that_give_most": [{"frequency_cm-1": 444, "part_pm_per_V": 0.27, "kinetic_energy": "65% on N and 35% on Si"}, {"frequency_cm-1": 141, "part_pm_per_V": 0.23, "kinetic_energy": "68% on Ba, 12% on Si and 11% on N"}, {"frequency_cm-1": 665, "part_pm_per_V": -0.14, "kinetic_energy": "76% on N and 24% on Si"}]}, "r_pm_per_V": {"r33": 1.34, "r13": -0.56, "r51": -0.41}, "electrons_parts_pm_per_V": {"r33": 1.07, "r13": -0.48, "r51": -0.48}, "ions_parts_pm_per_V": {"r33": 0.26, "r13": -0.08, "r51": 0.07}, "refractive_indices_for_light_polarised": {"across c": 2.21, "along c": 2.209}}, "structure": {"cell": {"a": 6.058, "c": 9.87}, "sites": [["Ba", "2b", "1/3", "2/3", 0], ["Y", "2b", "1/3", "2/3", 0.3733], ["Si", "2a", 0, 0, 0.4516], ["Si", "6c", 0.1742, 0.8258, 0.6832], ["N", "2a", 0, 0, 0.2605], ["N", "6c", 0.1524, 0.8476, 0.5113], ["N", "6c", 0.4874, 0.5126, 0.7355]], "relaxed_in": "r²SCAN", "starting_structure": "a calculated one from the Materials Project"}, "ground_state": {"method": "r²SCAN", "program": "dft", "energy_above_hull_meV_per_atom": 0, "magnetic_order": "none"}, "notes_on_the_results": {"notes": ["The electrons' response keeps r²SCAN's own gap, which is about 3.5 eV on its k-mesh, though a mesh can miss the band edges. The cell is clamped, as above its acoustic resonances, so the part that a piezoelectric strain adds is left out.", "The product n³r is largest for about the same light and field as r.", "The ratio of n³r to the clamped permittivity along the field is largest for about the same light and field as r."]}, "run_times": {"this_property": ["r²SCAN DFPT Raman tensors and χ⁽²⁾ with their ground state (26 atoms, 18 k-points, 144-point k-mesh for the density and further k-points of its own for the field's response): 87 s on 16 vCPUs (Intel Xeon).", "r²SCAN DFPT Γ-point phonons, permittivity and Born charges with their ground state (26 atoms, 48 k-points, further k-points of its own for the field's response): 60 s on 16 vCPUs (AMD EPYC).", "Together these used 39 vCPU-minutes."]}}